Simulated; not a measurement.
{"formula": "MnMo2O8", "space_group": "P-1", "property": "relaxed structure and formation energy", "method": {"name": "r²SCAN+U+rVV10 (U = 1.7 eV on Mn and 2.7 eV on Mo)", "program": "dft", "known_error": "On oxides and halides with a U in our tests, it missed measured formation enthalpies by 0.03 eV per atom and volumes by 2% on average. Its competing phases and elements may have used one too. Put on one zero, their energies agreed within 0.13 meV per atom in nine of ten, but about one magnetic run in fifty ended in another state."}, "notes": ["A learned potential took the relaxation's first steps, and DFT finished it. No distortion of lower symmetry was looked for, except any that an order of spins or orbitals brings, so the crystal may be unstable against one.", "The hull is built from a list of measured and predicted phases of these elements, in the same method. Most of those were relaxed by a learned potential and then loosely by DFT, which in a few left the potential's cell as it was.", "The energies of the metals with a U, and of O₂, F₂ and Cl₂, each have a shift that is fitted to measured formation enthalpies.", "A label such as O1 counts that element's sites, in the structure's order.", "The formation energy is relative to Mn's fitted energy, Mo's fitted energy and O₂'s fitted energy.", "Our list of phases has no other structure of this formula, so none was compared.", "Its gap is called direct or indirect in the zone of the magnetic cell, which is twice as large as the crystal's primitive cell and folds its bands.", "In our tests on oxides, the gap in r²SCAN with a U missed measured ones by 0.5 eV on average, and was about as often too wide as too narrow.", "r²SCAN+U+rVV10 can choose the wrong magnetic order, or give one to a crystal that really has none."], "caution": "Some of these results are doubtful; see the notes after them.", "structure": {"cell": {"a": 4.739, "b": 5.024, "c": 6.63, "alpha": 65.93, "beta": 79.1, "gamma": 74.49}, "sites": [["Mn", "1a", 0, 0, 0], ["Mo", "2i", 0.2578, 0.3412, 0.1964], ["O", "2i", 0.0992, 0.3744, 0.8436], ["O", "2i", 0.1226, 0.0129, 0.2515], ["O", "2i", 0.3549, 0.3028, 0.4373], ["O", "2i", 0.3666, 0.7486, 0.9703]], "relaxed_in": "r²SCAN+U+rVV10 (U = 1.7 eV on Mn and 2.7 eV on Mo)", "before_relaxation": {"source": "a calculated one from the Alexandria database", "space_group": "P-1", "cell": {"a": 4.895, "b": 5.147, "c": 7.285, "alpha": 69.41, "beta": 78.56, "gamma": 73.79}, "sites": [["Mn", "1a", 0, 0, 0], ["Mo", "2i", 0.2559, 0.36, 0.1766], ["O", "2i", 0.0977, 0.3586, 0.8523], ["O", "2i", 0.12, 0.0422, 0.2231], ["O", "2i", 0.3426, 0.3241, 0.4002], ["O", "2i", 0.3654, 0.742, 0.975]]}}, "values": {"formation_energy_eV_per_atom": -1.806, "energy_above_hull_meV_per_atom": 68, "band_gap_eV": 2.27, "gap_is_direct": false, "least_direct_gap_eV": 2.3, "density_g_per_cm3": 4.5, "volume_Å3_per_atom": 12.57, "magnetic_order": "antiferromagnetic", "kind_of_order_is_decided_in_this_method": false, "net_moment_μB_per_formula_unit": 0.0, "dimensions_of_bonding": 2, "is_polar": false, "nearest_neighbours_Å": {"Mo–O": 1.67, "Mn–O": 1.88}, "neighbours": {"Mn": "6 O (4 at 1.88 and 2 at 1.90 Å) [MnO₆ octahedron, angles 80 to 100°]", "Mo": "6 O (5 at 1.67 to 2.12 and 1 at 2.52 Å) [MoO₆ octahedron, uneven bonds, angles 71 to 106°]", "O1": "1 Mn at 1.88 Å and 2 Mo at 1.88 and 2.52 Å", "O2": "1 Mo at 1.80 Å and 1 Mn at 1.90 Å (Mo–O–Mn 114°)", "O3": "1 Mo at 1.67 Å", "O4": "1 Mn at 1.88 Å and 2 Mo at 1.96 and 2.12 Å"}, "shortest_distances_of_other_pairs_Å": {"Mn–Mo": 3.01, "Mo–Mo": 3.3}, "lowest_mixture_of_other_formulas": [{"formula": "MoO3", "space_group": "P2_1/c", "share_of_atoms": 0.727, "formation_energy_eV_per_atom": -1.884}, {"formula": "MnO2", "space_group": "P4_2/mnm", "share_of_atoms": 0.273, "formation_energy_eV_per_atom": -1.849, "structure_is_from": "the Materials Project"}], "energy_above_that_mixture_meV_per_atom": 68}, "notes_on_the_results": {"notes": ["Through its 6 O, Mn shares edges with 4 Mo, and corners with 2 Mo. Through its 6 O, Mo shares edges with 2 Mn and 2 Mo, and a corner with 1 Mn.", "The strongest bonds, judged by their lengths, form layers, and the shortest contact between those is O–O at 2.82 Å.", "The MoO₃ in the mixture lies 26 meV per atom below a measured form, which is in space group Pnma (COD 9014987).", "The magnetic order is undecided, since the lowest states are too close to rank with confidence.", "The gap depends on the order: in r²SCAN+U+rVV10 and on the same k-points, another state, with a net moment of 3.0 μB per formula unit, has a gap that is 0.11 eV narrower.", "Occupations of the d shells' natural orbitals, out of 1 for each spin, with U = 1.7 eV on Mn and 2.7 eV on Mo: Mn, majority 0.99 × 3, 0.49, 0.46 and minority 0.33, 0.31, 0.14, 0.12, 0.11; Mo, majority 0.43, 0.42, 0.40, 0.37, 0.35 and minority 0.43, 0.41, 0.40, 0.37, 0.33."]}, "run_times": {"relaxation_and_ground_state": ["The learned potential PET-OMat, first guess at the structure, which DFT may not use (11 atoms): 10 s on 4 vCPUs (AMD EPYC).", "r²SCAN+U+rVV10 single point, 22 runs (spin-polarised): from 6 s (11 atoms, 80 k-points, light settings) to 23 s (22 atoms, 96 k-points, light settings) on 16 vCPUs (AMD EPYC), summing to 4.2 min.", "r²SCAN+U+rVV10 single point (11 atoms, 75 k-points, light settings): 12 s on 4 vCPUs (AMD EPYC).", "r²SCAN+U+rVV10 relaxation, 7 runs (spin-polarised): from 11 s (11 atoms, 75 k-points, 2 steps) to 43 s (22 atoms, 160 k-points, 2 steps) on 16 vCPUs (AMD EPYC), summing to 3.1 min.", "r²SCAN+U+rVV10 single point with band energies, 2 runs (22 atoms, 160 k-points, spin-polarised): 26 s (bands at 150 k-points) and 38 s (bands at 45 k-points) on 16 vCPUs (AMD EPYC).", "Together these used 2.3 vCPU-hours."]}}